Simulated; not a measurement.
{"formula": "V2Ni9Zn", "space_group": "P4/mmm", "property": "orbital make-up of the electronic states", "method": {"name": "r²SCAN, with Löwdin's projections of the states", "program": "our DFT code", "known_error": "In our tests on 61 crystals, our DFT code and VASP agreed within 0.05 eV on a centre and 1 point on a share nine times in ten, but another choice of orbitals often changes a share by 10 to 60% of itself, and typically moves a centre by 0.1 eV, or by 0.3 for an early metal's d and 0.7 for a metal's p."}, "notes": ["Our DFT code projects the states on free atoms' orbitals, made orthogonal by Löwdin's method, and our own script averages over energy, so counts and shares are approximate.", "A shell's centre is the mean energy of the middle 80% of its filled states, over all its element's atoms, and its marks are the means around their 10% and 90% points. Its count includes its share of the bonds, so a formally empty shell has one too.", "In our tests against measurement (in arXiv:1505.05245 and arXiv:2007.11150), r²SCAN put the d states of Zn and Cd 1.6 to 3.2 eV too high.", "Energies are from the Fermi level, and states are counted down to −12 eV, or −17 for V 3d and Zn 3d. A shell may have gaps between its marks, so its centre is a mean and needn't be a level. Weight in a distant band can pull a mark far out, and the centre too.", "Densities of states are of both spins, and are converged to about 5%, except beside narrow peaks and in dips. Those at the Fermi level are averaged over about 0.1 eV, so beside a steep edge they take in its tail.", "The rest of the states lies in shells that aren't named, such as most elements' outer s, or in no orbital, as between the atoms. Most metals' empty p shells aren't projected on, so their neighbours' counts and shares take in part of that weight."], "values": {"filled_shells": {"V 3d": {"electrons_per_atom": 3.9, "centre_eV": -3.12, "lower_mark_eV": -5.1, "upper_mark_eV": -1.1}, "Ni 3d": {"electrons_per_atom": 8.9, "centre_eV": -2.42, "lower_mark_eV": -4.3, "upper_mark_eV": -0.9}, "Zn 3d": {"electrons_per_atom": 10.0, "centre_eV": -7.47, "lower_mark_eV": -7.7, "upper_mark_eV": -6.7}}, "states_at_the_fermi_level_per_eV_per_atom": 0.21, "mean_states_per_eV_per_atom_in_ranges_from_the_fermi_level": {"−1.5 to 0 eV": 1.21, "−0.3 to 0 eV": 0.15, "0 to 0.3 eV": 1.23, "0 to 1.5 eV": 1.06}, "shares_at_the_fermi_level_percent": {"V 3d": 44, "Ni 3d": 43, "the rest": 13}, "states_at_the_fermi_level_per_eV_per_atom_of_its_element": {"V 3d": 0.57, "Ni 3d": 0.12, "Zn 3d": 0.001}}, "structure": {"cell": {"a": 3.521, "c": 10.528}, "sites": [["V", "2g", 0, 0, 0.3278], ["Ni", "1c", 0.5, 0.5, 0], ["Ni", "2e", 0, 0.5, 0.5], ["Ni", "2h", 0.5, 0.5, 0.3362], ["Ni", "4i", 0, 0.5, 0.1719], ["Zn", "1a", 0, 0, 0]], "relaxed_in": "r²SCAN", "starting_structure": "a calculated one from the Alexandria database"}, "ground_state": {"method": "r²SCAN", "program": "our DFT code", "energy_above_hull_meV_per_atom": 4, "magnetic_order": "none"}, "notes_on_the_results": {"notes": ["Within 1.5 eV of the Fermi level the density of states, per eV and atom and averaged over about 0.1 eV, is highest (2.40) at the lower end of that range. Within 1.5 eV of the Fermi level it is lowest (0.12) at −0.15 eV."]}, "run_times": {"this_property": ["Our DFT code, r²SCAN single point with density of states (12 atoms, 400 k-points, 2,527-point k-mesh for the density of states): 26 s on 16 vCPUs (AMD EPYC)."]}}